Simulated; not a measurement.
{"step": "SiH2F* → SiH2* + F*", "face": "Ir(100)", "about": "Part of a network of reactions for the thermal atomic layer deposition of Ir on itself. The slab was cut from the crystal at rev-vdW-DF2's lattice (a = 3.859 Å), and is 7.7 Å thick, with its lowest 60% of atoms held. In rev-vdW-DF2 its surface energy is 22% above that of the lowest face that was tried, (111). In rev-vdW-DF2's tests of this slab with Cl, CO and an adatom, a finer k-mesh than the energies' moved an energy of adsorption by up to 0.009 eV (0.5%), a wider cell (where the site was the same) by 0.02 eV (0.9%), and more held layers by 0.06 eV (3.3%), where the percentages are of those energies' mean size. This face is as it was cut. A real clean Ir(100) takes on a denser, nearly hexagonal top layer, which many adsorbates undo, and which wasn't calculated.", "method": "Plane-wave PAW DFT in our DFT code. rev-vdW-DF2 made the structures and vibrations, from starts that learned potentials proposed, and r²SCAN+rVV10, optB88-vdW and RPBE are single points on those structures. optB88-vdW is close kin to rev-vdW-DF2, so their agreement shows little, and RPBE has no dispersion, so it binds large fragments too weakly. A star marks what is adsorbed. Each fragment is alone in its cell on a clean face, where a film that grows is crowded and rough. Energies are electronic, with no zero-point energy unless they say so. The slab is Ir80, with its lowest 48 atoms held, in a cell of 1.19 nm² by 25 Å, with a dipole correction. Its k-mesh is 2×2 shifted for structures and 3×3 shifted for energies, which are extrapolated from a Gaussian smearing of 0.2 eV. Each energy had a search for lower electronic states. rev-vdW-DF2's also tested for a magnet, and the other methods have spin only where it found one. Wavenumbers are with the slab held still, so by the reduced mass the stretch of a bond to one of its atoms is too low, by up to about half where that atom is much the lighter. Reactants and products are each at their lowest found, and apart, from runs that aren't among those timed here. Atoms count as bonded within 1.22 times the sum of their covalent radii plus 0.1 Å, and hollows of different stacking aren't told apart.", "search": "The learned potential PET-MAD began 36 scans and 80 guesses with the bonds half made, and refined the lowest, which it also tried at 24 other places. Another learned potential climbed from 32 copies of the lowest tops. DFT tried 4 of the lowest paths, and a lower one may exist. Moves between sites and conformers are taken to be faster than the step. One calculator jumped between all these structures, which is the likely cause of any warning on its trajectory's energy.", "known_errors": ["Against 15 barriers of small molecules on Ru, Rh, Ir and NiAl, derived from measurements (three are those of functionals that match molecular beams, one of them RPBE), the mean absolute error was 0.41 eV (46% of the mean size) in rev-vdW-DF2, 0.50 (55%) in r²SCAN+rVV10, 0.35 (39%) in optB88-vdW and 0.16 (18%) in RPBE. On average rev-vdW-DF2 put the 7 from the gas 0.56 eV (77%) too low, the 5 splittings on the surface 0.29 eV (31%) too low and the 3 recombinations 0.28 eV (22%) too high. In rev-vdW-DF2, 29 differences between them of over 0.2 eV (0.87 on average) were 58% off, and 86% had the right sign. So rev-vdW-DF2 missed our pass mark (0.2 eV and 25%, with differences under 50% off and 85% right in sign). RPBE met it. Trends between faces are barely tested. No measured case had a halogen, a precursor or a large ligand, or was on Mo or a silicide.", "A random 162 steps were searched again on PET-MAD alone, about three times as hard and from another seed. In rev-vdW-DF2 its top was over 0.1 eV lower (about 14% of a typical barrier) in 24, and that much higher in 11. Only 10 of the lower ones were converged saddles that lead to the products, and those were at most 0.5 eV lower.", "As a test of the program alone, VASP made r²SCAN+rVV10 single points on the same structures for 1099 steps of smaller fragments without spin. Its barriers differed from our DFT code's by a mean 0.004 eV (0.6% of their mean size), and by at most 0.03."], "outcome": "On the lowest proposed path DFT couldn't converge this step's saddle, so the barrier is only an estimate, which may be too high or too low. The top is no stationary point: DFT relaxed it with its reacting coordinates held where PET-MAD's path was highest, and with springs on any other bond within the adsorbate that was about to part. ", "in_rev-vdW-DF2": {"apart": {"F*": "F to 2 Ir", "SiH2*": "Si to 2 Ir"}, "at_the_top": {"bonds_to_the_slab_Å": {"Si2–Ir(s)": [2.48, 2.5, 2.55, 2.61], "H4–Ir(s)": [1.65]}, "own_bonds_Å": {"F1–Si2": 1.96, "Si2–H3": 1.5, "Si2–H4": 1.78}, "bader_charge_e": 0.32, "bader_charges_e": {"F1": -0.77, "Si2": 1.89, "H3": -0.56, "H4": -0.24}, "work_function_eV": {"clean": 5.81, "with_it": 6.27}, "d_band_centre_of_the_bonded_atoms_when_clean_eV": -2.02, "largest_move_of_a_slab_atom_Å": 0.13, "structure_Å": "F1 0.00 0.00 3.04; Si2 -1.09 0.89 1.68; H3 -1.89 1.65 2.70; H4 -2.27 -0.45 1.77; Ir(s) -2.43 -0.54 0.13; Ir(s) -2.46 2.23 0.00; Ir(s) 0.33 -0.55 0.02; Ir(s) 0.27 2.17 0.05"}}, "notes": ["SiH2F* has no energy, as it relaxed to SiF* + 2 H*.", "Another path has a saddle in rev-vdW-DF2, at +1.38 eV from this top."], "run_times": ["a search for a fragment's poses with the learned potential PET-MAD (84 atoms): 291 s on 16 vCPUs (AMD EPYC).", "a search for a step's saddles with the learned potential PET-MAD (84 atoms): 2,902 s on 16 vCPUs (Intel Xeon).", "rev-vdW-DF2 search for a saddle and its ends in our DFT code, with the learned potential PET-MAD choosing the steps, 2 runs (84 atoms): 540 to 1,435 s each on 16 vCPUs (AMD EPYC).", "rev-vdW-DF2 relaxation of a slab in our DFT code (80 atoms): 58 s on 16 vCPUs (Intel Xeon).", "rev-vdW-DF2 single point on a slab in our DFT code, with a search for lower electronic states, 3 runs (80 to 84 atoms): 29 to 641 s each on 16 vCPUs (AMD EPYC).", "r²SCAN+rVV10 single point on a slab in our DFT code, with a search for lower electronic states, 2 runs (80 to 84 atoms): 193 to 258 s each on 16 vCPUs (AMD EPYC).", "optB88-vdW single point on a slab in our DFT code, with a search for lower electronic states, 2 runs (80 to 84 atoms): 49 to 159 s each on 16 vCPUs (AMD EPYC, Intel Xeon).", "RPBE single point on a slab in our DFT code, with a search for lower electronic states, 2 runs (80 to 84 atoms): 52 to 56 s each on 16 vCPUs (AMD EPYC).", "searches for saddles and their ends with a learned potential, and not DFT (84 atoms): 18 s on one shared H100.", "rev-vdW-DF2 force constants of an adsorbate by finite differences in our DFT code (84 atoms): 418 s on 16 vCPUs (AMD EPYC)."]}